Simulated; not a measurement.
{"formula": "CsGaUO2(PO4)2", "space_group": "P-1", "property": "refractive index and optical absorption", "method": {"name": "r²SCAN by independent particles, moved to HSE06's gap, without excitons, local fields, phonons or spin–orbit coupling", "program": "dft", "known_error": "In our tests on 54 crystals with direct gaps over 1.2 eV, it missed the refractive index measured below the gap by 3% on average, while Abbe numbers were about a quarter too high, and absorption near the edge was often only half the measured."}, "notes": ["The onsets share the error of HSE06's gap.", "Coordinates of k are in the reciprocal axes of the conventional cell.", "The remaining notes are on the crystal's structure and ground state.", "Where empty 5f levels set the gap, that in r²SCAN can be far narrower than a hybrid functional's, and we haven't tested it against measurement.", "With spin–orbit coupling a gap in r²SCAN is usually too narrow, so it needn't be nearer the real one than the gap without."], "caution": "Some of these results are doubtful; see the notes after them.", "values": {"refractive_index_at_long_wavelengths": 1.6, "electronic_permittivity": 2.57, "refractive_index_at_589_nm": 1.62, "refractive_index_at_589_nm_by_polarisation": {"at 37° from b": 1.59, "at 39° from c": 1.62, "at 32° from a": 1.66}, "birefringence_at_long_wavelengths": 0.072, "birefringence_at_589_nm": 0.07, "abbe_number": 48, "onset_of_direct_absorption_at_1_per_μm_eV": 4.8, "onset_above_band_gap_eV": 0.19, "onset_of_direct_absorption_at_10_per_μm_eV": 5.13, "direct_absorption_at_589_nm_per_μm": 0, "efficiency_of_an_ideal_solar_cell_0.5_μm_thick_by_direct_absorption_percent": 0.0}, "structure": {"cell": {"a": 7.834, "b": 8.564, "c": 9.016, "alpha": 66.18, "beta": 70.22, "gamma": 83.58}, "sites": [["Cs", "2i", 0.1642, 0.1931, 0.4884], ["Ga", "2i", 0.2544, 0.9209, 0.012], ["U", "2i", 0.2848, 0.579, 0.6653], ["P", "2i", 0.027, 0.2356, 0.0566], ["P", "2i", 0.4578, 0.8266, 0.2833], ["O", "2i", 0.055, 0.7301, 0.7803], ["O", "2i", 0.0953, 0.0497, 0.1139], ["O", "2i", 0.1195, 0.7532, 0.027], ["O", "2i", 0.1319, 0.509, 0.5942], ["O", "2i", 0.1818, 0.3615, 0.9279], ["O", "2i", 0.2981, 0.8562, 0.4217], ["O", "2i", 0.3863, 0.0398, 0.7878], ["O", "2i", 0.41, 0.824, 0.1325], ["O", "2i", 0.4443, 0.6538, 0.7253], ["O", "2i", 0.4752, 0.3507, 0.6231]], "relaxed_in": "r²SCAN", "starting_structure": "a measured one from the Crystallography Open Database"}, "ground_state": {"method": "r²SCAN", "program": "dft", "energy_above_hull_meV_per_atom": 0, "magnetic_order": "none"}, "notes_on_the_results": {"notes": ["Every transition is moved up by 1.90 eV, which makes the least direct gap 4.61 eV, as in HSE06. That is also its band gap.", "The transition across r²SCAN's least direct gap, at the zone-boundary point k = (0, 0.5, 0.5), is forbidden or nearly so: its Kane energy 2|p|²/m is under 0.01 eV. No transition at that point up to 3.0 eV higher has a mean Kane energy of 1 eV.", "Some polarisation reaches 1 per μm at 4.77 eV, and at 5.43 eV all of them do, a spread of 0.66 eV. The first polarisation lies at 31° from b and the last at 32° from a, 88° apart. In between, the strongest absorption falls back to 1.6 per μm, at 4.99 eV.", "Up to 12 eV, the mean ε₂, smoothed, has peaks of 1.2 at 5.5 eV, 0.43 at 7.3 eV, 1.1 at 8.8 eV and 1.7 at 9.8 eV.", "With an empty 5f shell, the real absorption can begin far under HSE06's gap. UO₃'s begins about 1 eV under it (Wei et al., Chem. Sci. 16, 6744, 2025), and uranyl salts absorb from 2.5 eV (Skrodzki et al., Sci. Rep. 8, 11629, 2018), though our HSE06 gives UO₂F₂ a gap of 5.0 eV. If p, d or f levels of uranium form a band edge, spin–orbit coupling mixes them, which can brighten a weak or forbidden transition, though not one that parity forbids, and can shrink the spread between polarisations. r²SCAN misplaces the f levels of uranium, so the transitions from or to them are unreliable.", "Spin–orbit coupling, which is left out, narrows the least direct gap by 0.25 eV, and may move the onsets by as much.", "A uranyl group also absorbs light from about 2.5 eV (Skrodzki et al., 2018, Sci. Rep. 8, 11629), by an excitation within the group, which a band gap leaves out."]}, "run_times": {"this_property": ["HSE06 single point with band energies (30 atoms, 3×3×3 k-mesh, bands at 8 k-points): 8.7 min on 32 vCPUs (AMD EPYC).", "r²SCAN single point with independent-particle optics, 2 runs (30 atoms, 36 k-points): 31 s (1 k-point for the optics, 75 empty bands) and 6.0 min (128 empty bands) on 16 vCPUs (AMD EPYC).", "Together these used 6.3 vCPU-hours."]}}